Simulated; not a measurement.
{"formula": "Y4GaTe2Se", "space_group": "P2/m", "property": "plasma frequency and Fermi velocity", "method": {"name": "r²SCAN+rVV10", "program": "The DFT code and BoltzTraP2 26.3.1", "known_error": "In our tests on 28 metals, its plasma frequencies missed the measured ones by 13% in the median and were mostly too high, most of all in the magnets Fe and FeSn, at 1.7 and 2.6 times the measured."}, "notes": ["BoltzTraP2 interpolated the bands from 732 irreducible k-points. The sums over the Fermi surface are at 300 K, without spin–orbit coupling. The plasma frequency is Drude's, unscreened. All electrons are taken to have one mean free path λ, which isn't calculated. Correlations that make electrons heavier are left out."], "structure": {"cell": {"a": 7.306, "b": 4.199, "c": 7.436, "beta": 108.89}, "sites": [["Y", "2m", 0.2489, 0, 0.777], ["Y", "2n", 0.2334, 0.5, 0.2232], ["Ga", "1a", 0, 0, 0], ["Te", "1f", 0, 0.5, 0.5], ["Te", "1g", 0.5, 0, 0.5], ["Se", "1e", 0.5, 0.5, 0]], "relaxed_in": "r²SCAN+rVV10", "starting_structure": "a calculated one from the Alexandria database"}, "values": {"plasma_frequency_eV": 3.35, "rms_fermi_velocity_1e5_m_per_s": 5.83, "resistivity_times_mean_free_path_1e-16_ohm_m2": 26.6, "lowest_plasma_frequency_eV": 3.05, "highest_plasma_frequency_eV": 3.53, "resistivity_times_mean_free_path_along_best_axis_1e-16_ohm_m2": 23.8, "resistivity_times_mean_free_path_along_worst_axis_1e-16_ohm_m2": 30.3}, "ground_state": {"method": "r²SCAN+rVV10", "program": "dft", "energy_above_hull_meV_per_atom": 5, "magnetic_order": "none"}, "notes_on_the_results": {"notes": ["The plasma frequency is 3.53 eV along b, 3.44 at 15° from a and 3.05 at 15° from the normal to the ab plane, with a root mean square of 3.35. On their own k-mesh, these sums have 0.34 states per eV and atom at the Fermi level.", "The resistivity times λ is 23.8 × 10⁻¹⁶ Ω m² along b, 26.5 at 6° from a and 30.3 at 6° from the normal to the ab plane, with a harmonic mean of 26.6."]}, "run_times": {"this_property": ["r²SCAN+rVV10 single point with band energies, 5 runs (8 atoms, 240 k-points): from 10 s (bands at 100 k-points) to 21 s (bands at 732 k-points) on 16 vCPUs (AMD EPYC), summing to 73 s.", "BoltzTraP2, band interpolation and Boltzmann transport, 3 runs (8 atoms, 4 bands): from 3 s (100 irreducible k-points) to 4 s (732 irreducible k-points) on 4 vCPUs (AMD EPYC), summing to 10 s.", "Together these used 20 vCPU-minutes."]}}